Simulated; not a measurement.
{"formula": "ReRh2Pt2", "space_group": "I4/mmm", "property": "orbital make-up of the electronic states", "method": {"name": "r²SCAN, with Löwdin's projections of the states", "program": "our DFT code", "known_error": "In our tests on 61 crystals, our DFT code and VASP agreed within 0.05 eV on a centre and 1 point on a share nine times in ten, but another choice of orbitals often changes a share by 10 to 60% of itself, and typically moves a centre by 0.1 eV, or by 0.3 for an early metal's d and 0.7 for a metal's p."}, "notes": ["Our DFT code projects the states on free atoms' orbitals, made orthogonal by Löwdin's method, and our own script averages over energy, so counts and shares are approximate.", "A shell's centre is the mean energy of the middle 80% of its filled states, over all its element's atoms, and its marks are the means around their 10% and 90% points. Its count includes its share of the bonds, so a formally empty shell has one too.", "Energies are from the Fermi level, and states are counted down to −12 eV. A shell may have gaps between its marks, so its centre is a mean and needn't be a level. Weight in a distant band can pull a mark far out, and the centre too.", "Densities of states are of both spins, and are converged to about 5%, except beside narrow peaks and in dips. Those at the Fermi level are averaged over about 0.1 eV, so beside a steep edge they take in its tail.", "The rest of the states lies in shells that aren't named, such as most elements' outer s, or in no orbital, as between the atoms. Most metals' empty p shells aren't projected on, so their neighbours' counts and shares take in part of that weight.", "These states are calculated without spin–orbit coupling, which would split Pt 5d and Re 5d."], "values": {"filled_shells": {"Re 5d": {"electrons_per_atom": 5.8, "centre_eV": -3.62, "lower_mark_eV": -6.1, "upper_mark_eV": -0.8}, "Rh 4d": {"electrons_per_atom": 8.2, "centre_eV": -3.22, "lower_mark_eV": -5.8, "upper_mark_eV": -0.8}, "Pt 5d": {"electrons_per_atom": 8.9, "centre_eV": -3.35, "lower_mark_eV": -6.0, "upper_mark_eV": -0.7}}, "states_at_the_fermi_level_per_eV_per_atom": 0.96, "mean_states_per_eV_per_atom_in_ranges_from_the_fermi_level": {"−1.5 to 0 eV": 1.15, "−0.3 to 0 eV": 1.21, "0 to 0.3 eV": 0.87, "0 to 1.5 eV": 0.72}, "shares_at_the_fermi_level_percent": {"Pt 5d": 40, "Rh 4d": 37, "Re 5d": 15, "the rest": 8}, "states_at_the_fermi_level_per_eV_per_atom_of_its_element": {"Re 5d": 0.7, "Rh 4d": 0.89, "Pt 5d": 0.96}}, "structure": {"cell": {"a": 2.719, "c": 19.63}, "sites": [["Re", "2a", 0, 0, 0], ["Rh", "4e", 0, 0, 0.4062], ["Pt", "4e", 0, 0, 0.1975]], "relaxed_in": "r²SCAN", "starting_structure": "a calculated one from the Alexandria database"}, "ground_state": {"method": "r²SCAN", "program": "our DFT code", "energy_above_hull_meV_per_atom": 18, "magnetic_order": "none"}, "notes_on_the_results": {"notes": ["Within 1.5 eV of the Fermi level the density of states, per eV and atom and averaged over about 0.1 eV, is highest (1.32) at −1.35 eV. Within 1.5 eV of the Fermi level it is lowest (0.56) at +1.45 eV."]}, "run_times": {"this_property": ["Our DFT code, r²SCAN single point with density of states (5 atoms, 13×13×13 k-mesh, 24×24×24 k-mesh for the density of states): 20 s on 16 vCPUs (Intel Xeon)."]}}